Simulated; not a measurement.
{"formula": "Li3In(BO3)2", "space_group": "P2_1/c", "property": "elastic stiffness", "method": {"name": "r²SCAN, from the stresses under strains of about 1% with the atoms relaxed, at 0 K", "program": "dft", "known_error": "In our tests of r²SCAN on semiconductors and insulators without moments, the bulk modulus was typically 6% from the measured one (167 crystals), and the shear modulus 4%, mostly too high (57)."}, "notes": ["The constants are the independent ones, in Voigt's notation, with x along a and y in the plane of a and b.", "The first three moduli are a polycrystal's, as Hill's means of Reuss's and Voigt's bounds, and they give the sound speeds and the Debye temperature. The hydrostatic bulk modulus is a single crystal's, in the limit of zero pressure. The minimum conductivity is Cahill's estimate of what vibrations alone would carry in the same solid fully disordered, at high temperature, and isn't the crystal's.", "An elastically stable crystal can still have unstable vibrations.", "The remaining notes are on the crystal's structure and ground state.", "The gap in r²SCAN is typically 20 to 30% too narrow, by our tests."], "values": {"bulk_modulus_GPa": 89.6, "shear_modulus_GPa": 47.7, "young_modulus_GPa": 121, "poisson_ratio": 0.27, "elastically_stable": true, "elastic_constants_GPa": {"C11": 198, "C12": 78.3, "C13": 52.1, "C22": 191, "C23": 49.7, "C33": 109, "C44": 39.4, "C55": 46.9, "C66": 55.4, "C15": -27.0, "C25": -9.8, "C35": -2.0, "C46": -7.1}, "density_g_per_cm3": 3.6, "hydrostatic_bulk_modulus_GPa": 83.9, "bulk_modulus_bounds_GPa": [83.9, 95.4], "shear_modulus_bounds_GPa": [45.7, 49.6], "universal_anisotropy_index": 0.56, "bulk_over_shear_modulus": 1.88, "young_moduli_along_x_y_z_GPa": [144, 151, 89.5], "linear_compressibilities_along_x_y_z_per_TPa": [2.56, 2.52, 6.84], "longitudinal_sound_speed_km_per_s": 6.52, "transverse_sound_speed_km_per_s": 3.64, "mean_sound_speed_km_per_s": 4.05, "debye_temperature_K": 565, "minimum_lattice_thermal_conductivity_W_per_m_K": 1.7}, "structure": {"cell": {"a": 5.179, "b": 8.94, "c": 11.277, "beta": 116.64}, "sites": [["Li", "4e", 0.0171, 0.0234, 0.1765], ["Li", "4e", 0.0492, 0.6591, 0.8802], ["Li", "4e", 0.4152, 0.0119, 0.5911], ["In", "4e", 0.4678, 0.6679, 0.6224], ["B", "4e", 0.0456, 0.1731, 0.3805], ["B", "4e", 0.4628, 0.1711, 0.1306], ["O", "4e", 0.1028, 0.185, 0.8468], ["O", "4e", 0.1812, 0.656, 0.0872], ["O", "4e", 0.2061, 0.0514, 0.3815], ["O", "4e", 0.3169, 0.6671, 0.4078], ["O", "4e", 0.3276, 0.0424, 0.1377], ["O", "4e", 0.3745, 0.196, 0.6638]], "relaxed_in": "r²SCAN", "starting_structure": "a measured one from the Crystallography Open Database"}, "ground_state": {"method": "r²SCAN", "program": "dft", "energy_above_hull_meV_per_atom": 5, "magnetic_order": "none"}, "run_times": {"this_property": ["r²SCAN relaxation in a fixed cell for the elastic constants, 9 runs (48 atoms, 54 k-points): from 26 s (4 steps) to 56 s (6 steps) on 16 vCPUs, summing to 5.9 min."]}}